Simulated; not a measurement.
{"formula": "BaMgPd2", "space_group": "R-3m", "property": "electric field gradients and quadrupole couplings", "method": {"name": "r²SCAN", "program": "our DFT code", "known_error": "In our tests on 74 crystals, 83 quadrupole couplings of various elements lay typically 10% from the measured ones, and within 25% four times in five, though small ones can be far off."}, "notes": ["The gradients are for atoms at rest. Vzz is the tensor's principal value of largest size. A coupling is the size of eQVzz/h, for the isotope's tabulated quadrupole moment Q (Stone, IAEA, INDC(NDS)-0833, 2021).", "The gradient at Pd is what is left of large parts that cancel. In our repeats of gradients over 0.3 × 10²¹ V/m² that passed our other checks, our DFT code's and VASP's sizes differed by over a quarter at 3 of 36 sites of Pd and 12 of 55 of Pt."], "caution": "Some of these results are doubtful; see the notes after them.", "values": {"sites": {"Ba": {"Vzz_1e21_V_per_m2": -12.7, "asymmetry": 0.0, "isotope": "137Ba", "quadrupole_coupling_size_MHz": 72.5, "highest_NQR_line_MHz": 36.2}, "Mg": {"Vzz_1e21_V_per_m2": 2.65, "asymmetry": 0.0, "Vzz_axis": "along c", "isotope": "25Mg", "quadrupole_coupling_size_MHz": 12.7, "highest_NQR_line_MHz": 3.82}, "Pd": {"Vzz_1e21_V_per_m2": 7.14, "asymmetry": 0.0, "isotope": "105Pd", "quadrupole_coupling_size_MHz": 114, "highest_NQR_line_MHz": 34.2}}}, "structure": {"cell": {"a": 4.585, "c": 16.581}, "sites": [["Ba", "3a", 0, 0, 0], ["Mg", "3b", 0, 0, 0.5], ["Pd", "6c", 0, 0, 0.1961]], "relaxed_in": "r²SCAN", "starting_structure": "a calculated one from the Alexandria database"}, "ground_state": {"method": "r²SCAN", "program": "our DFT code", "energy_above_hull_meV_per_atom": 72, "magnetic_order": "none"}, "notes_on_the_results": {"notes": ["At Ba and Pd, a coarser mesh of k-points may change the gradient by up to a quarter, or by 0.04 × 10²¹ V/m² where it is small."]}, "run_times": {"this_property": ["Our DFT code, r²SCAN single point with electric field gradients, 2 runs (4 atoms): 10 s (5,324 k-points) and 21 s (12,348 k-points) on 16 vCPUs (AMD EPYC)."]}}